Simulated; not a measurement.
{"series": "Loss of OiPr from MO(OiPr)3 as a radical, in the gas", "what_changes": "the central atom, M", "about": "These values are gathered from the members' own records, and the series may have further members that aren't given here. A pair of members is compared in the methods that have both. The methods disagree on it if two put it in opposite orders, each by more than any stated margin, and it's otherwise too close to tell if one is within that margin. Signs are counted likewise. A percentage is null where the mean size is within the margin. Agreement between methods doesn't show that they're right.", "quantities": [{"quantity": "the reaction's enthalpy at 298 K, in kJ/mol", "methods_and_checks": ["Single points, in Gaussian bases, on PBE0-D3(BJ) structures, with shared vibrational and spin–orbit terms. CCSD(T) is in a triple-zeta basis, with MP2's correction to quadruple zeta. A member may never have been made. The check that follows covers only the members that are marked as within it. On 30 measured transition metals' bond enthalpies (nearly all to F, Cl or methyl, and none of them to Zr or Hf), ωB97M-V is off by a mean of 18 kJ/mol (4.8%), and passes the marks that were set beforehand."], "members": [{"member": "VO(OiPr)3", "note": "ωB97M-V's reaction energy is 41 kJ/mol below CCSD(T)'s 397 (both electronic), so the main value is unsure.", "ωB97M-V": 344.9, "PBE0-D3(BJ)": 348.3, "r²SCAN-D4": 380.9, "ωB97M(2)": 390.8, "CCSD(T)": 385.6}, {"member": "TaO(OiPr)3", "ωB97M-V": 488.7, "PBE0-D3(BJ)": 474.8, "r²SCAN-D4": 474.7, "ωB97M(2)": 494.8, "CCSD(T)": 500.2}], "agreement": {"margin": 4.0, "all methods": {"on_each_member's_sign": {"agree": 2, "disagree": 0}, "on_each_pair's_order": {"agree": 1, "disagree": 0}}, "PBE0-D3(BJ) against ωB97M-V": {"on_each_member's_sign": {"agree": 2, "disagree": 0}, "on_each_pair's_order": {"agree": 1, "disagree": 0}, "mean_difference": -5.25, "mean_absolute_difference_as_percent_of_the_mean_size": 2.1, "mean_absolute_difference_in_changes_between_members_as_percent_of_their_mean_size": 12.0}, "r²SCAN-D4 against ωB97M-V": {"on_each_member's_sign": {"agree": 2, "disagree": 0}, "on_each_pair's_order": {"agree": 1, "disagree": 0}, "mean_difference": 11.0, "mean_absolute_difference_as_percent_of_the_mean_size": 6.0, "mean_absolute_difference_in_changes_between_members_as_percent_of_their_mean_size": 34.8}, "ωB97M(2) against ωB97M-V": {"on_each_member's_sign": {"agree": 2, "disagree": 0}, "on_each_pair's_order": {"agree": 1, "disagree": 0}, "mean_difference": 26.0, "mean_absolute_difference_as_percent_of_the_mean_size": 6.2, "mean_absolute_difference_in_changes_between_members_as_percent_of_their_mean_size": 27.7}, "CCSD(T) against ωB97M-V": {"on_each_member's_sign": {"agree": 2, "disagree": 0}, "on_each_pair's_order": {"agree": 1, "disagree": 0}, "mean_difference": 26.1, "mean_absolute_difference_as_percent_of_the_mean_size": 6.3, "mean_absolute_difference_in_changes_between_members_as_percent_of_their_mean_size": 20.3}}}, {"quantity": "the length of the bond that breaks, in Å", "methods_and_checks": ["Relaxed in PBE0-D3(BJ), in the DFT code. On 33 measured gas-phase bond lengths, PBE0-D3(BJ) is off by a mean of 0.009 Å (0.5%), and passes the marks that were set beforehand."], "members": [{"member": "VO(OiPr)3", "PBE0-D3(BJ)": 1.754}, {"member": "TaO(OiPr)3", "PBE0-D3(BJ)": 1.889}]}]}